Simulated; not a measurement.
{"formula": "LaSe2", "space_group": "P2_1/c", "property": "surface energy and band edges", "of": {"face": "(1 0 -1)", "termination": "La, with Se at 0.21 Å beneath it as cut"}, "method": {"name": "r²SCAN+rVV10 on a slab, with HSE06 for the band edges that are marked so", "program": "dft", "known_error": "In our tests on ten faces, ionisation energies were on average 0.4 eV off in HSE06 and 0.8 in r²SCAN, and up to 1.1 and 1.7 too low (MgO), and seven faces' affinities 0.3 and 0.4 eV off on average, and up to 0.9 and 1.2; the surface energy is untested."}, "notes": ["The cut breaks 15.5 La–Se (3.02 to 3.25 Å) bonds per nm², for the two new faces together.", "The slab is bare and stoichiometric. A learned potential (PET-OMat) chose its cut and starting positions, from which r²SCAN+rVV10 relaxed it, with its middle held. A reconstruction may have been missed."], "caution": "The crystal's structure or ground state is in some doubt; see the notes after the results.", "values": {"surface_energy_J_per_m2": 0.92, "ionisation_energy_eV": 4.39, "electron_affinity_eV": 3.94, "ionisation_energy_hse06_eV": 4.51, "electron_affinity_hse06_eV": 3.84, "gap_at_face_eV": 0.44, "tensile_surface_stress_averaged_over_directions_N_per_m": 0.3, "outer_atoms_move_out_from_slab_middle_A": {"La": -0.36}}, "structure": {"cell": {"a": 8.585, "b": 4.262, "c": 8.516, "beta": 90.16}, "sites": [["La", "4e", 0.2236, 0.2211, 0.3727], ["Se", "4e", 0.1344, 0.7418, 0.1253], ["Se", "4e", 0.4978, 0.6762, 0.384]], "relaxed_in": "r²SCAN+rVV10", "starting_structure": "a calculated one from the Materials Project", "slab": {"atoms": 36, "thickness_A": 18.2, "surface_cell": {"a": 4.26, "b": 12.08, "gamma": 90.0}}}, "ground_state": {"method": "r²SCAN+rVV10", "program": "dft", "energy_above_hull_meV_per_atom": 0, "magnetic_order": "none"}, "notes_on_the_results": {"notes": ["The remaining notes are on the crystal's structure and ground state.", "In r²SCAN+rVV10, a gap as narrow as this crystal's is often half the real one, or less."]}, "run_times": {"this_property": ["The learned potential PET-OMat, first guess at the structure, which DFT may not use (12 atoms): 11 s on 4 vCPUs (AMD EPYC).", "The learned potential PET-OMat, screening and relaxations of candidate slabs, 3 runs (at most 128 atoms): from 60 s (1 face) to 5.8 min (15 faces) on 16 vCPUs (AMD EPYC), summing to 7.9 min.", "r²SCAN+rVV10 relaxation in a fixed cell, 6 runs (cell with vacuum): from 25 s (24 atoms, 18 k-points, 7 steps) to 2.5 min (36 atoms, 12 k-points, 7 steps) on 16 vCPUs, summing to 6.3 min.", "r²SCAN+rVV10 single point, 9 runs: from 10 s (12 atoms, 112 k-points) to 55 s (36 atoms, 28 k-points, cell with vacuum) on 16 vCPUs, summing to 4.1 min.", "r²SCAN+rVV10 single point, 3 runs (24 atoms, 8 k-points, cell with vacuum): 32 to 61 s each on 4 vCPUs (AMD EPYC), summing to 2.4 min.", "r²SCAN+rVV10 single point with band energies, 3 runs (36 atoms, cell with vacuum): from 77 s to 2.4 min (both of those: 28 k-points, bands at 26 k-points) on 16 vCPUs (AMD EPYC), summing to 5.1 min.", "r²SCAN+rVV10 single point with band energies, 2 runs (12 atoms, 72 k-points, bands at 1 k-point): 18 to 19 s each on 4 vCPUs (AMD EPYC).", "HSE06 single point with band energies (12 atoms, 72 k-points, bands at 2 k-points): 64 s on 16 vCPUs (AMD EPYC).", "HSE06 single point, 3 runs (24 atoms, 8 k-points, cell with vacuum): 51 to 72 min each on 16 vCPUs (AMD EPYC), summing to 2.9 h.", "Together these used 53 vCPU-hours.", "These runs were for 3 cuts of its faces together."]}}